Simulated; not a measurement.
{"formula": "RbK3H4", "space_group": "Pm-3m", "property": "band gap", "method": {"name": "HSE06, without phonons or spin–orbit coupling, but for the values that name the coupling", "program": "dft", "known_error": "In our tests on crystals other than halides to which it gave 4 to 6 eV, HSE06 missed 14 measured band gaps by 0.4 eV on average, nearly always too narrow, and 28 edges of absorption by as much, either way."}, "structure": {"cell": {"a": 5.758}, "sites": [["Rb", "1a", 0, 0, 0], ["K", "3c", 0, 0.5, 0.5], ["H", "1b", 0.5, 0.5, 0.5], ["H", "3d", 0.5, 0, 0]], "relaxed_in": "r²SCAN", "starting_structure": "a calculated one from the Alexandria database"}, "values": {"band_gap_eV": 4.14, "gap_type": "direct", "valence_top_at": "R", "conduction_bottom_at": "R", "least_direct_gap_eV": 4.14, "band_gap_with_spin_orbit_eV": 4.13}, "ground_state": {"method": "r²SCAN", "program": "dft", "energy_above_hull_meV_per_atom": 7, "band_gap_eV": 3.54, "magnetic_order": "none"}, "notes_on_the_results": {"notes": ["The gap with spin–orbit coupling is HSE06's, less the 0.01 eV that the coupling takes from the gap in r²SCAN on this structure."]}, "run_times": {"this_property": ["HSE06 single point (8 atoms, 32 k-points): 3 s on 16 vCPUs (AMD EPYC).", "r²SCAN+SOC single point with band energies (8 atoms, 54 k-points, with a search for the band edges over many further k-points): 8 s on 16 vCPUs (Intel Xeon).", "Together these used 2.9 vCPU-minutes.", "Of these, the runs added for a study of the band edges with spin–orbit coupling (methods run: r²SCAN+SOC) used 2.1 vCPU-minutes.", "A calculation may also rest on runs that weren't added for it."]}}